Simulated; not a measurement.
{"formula": "Na2TlBr5", "space_group": "Cmcm", "property": "spin–orbit splittings at the band edges", "method": {"name": "r²SCAN with spin–orbit coupling", "program": "dft", "known_error": "In our tests on 11 semiconductors with no atom heavier than tellurium, r²SCAN's split-off energies were typically 5% under the measured ones (in Carrier and Wei, arXiv:cond-mat/0403409), while its gaps are usually too narrow, and its spin splittings have had only one test against measurement (Sakano et al., arXiv:1205.3005)."}, "notes": ["The bands, and so the gap, were made self-consistent with spin–orbit coupling, with no atom moved.", "The crystal has an inversion, which with time reversal keeps every level twofold, so no band's spins are split.", "Coordinates of k are in the reciprocal axes of the conventional cell."], "caution": "The crystal's structure or ground state is in some doubt; see the notes after the results.", "values": {"r²SCAN_gap_without_the_coupling_eV": 1.07, "r²SCAN_gap_with_the_coupling_eV": 1.08, "valence_top_at": "zone-boundary point k = (0, 1, 0)", "conduction_bottom_at": "Γ", "valence_spin_splitting_meV": 0, "valence_spin_splitting_coefficient_α_eV_Å": 0, "conduction_spin_splitting_meV": 0, "conduction_spin_splitting_coefficient_α_eV_Å": 0}, "structure": {"cell": {"a": 5.824, "b": 13.673, "c": 13.403}, "sites": [["Na", "8f", 0, 0.1647, 0.0709], ["Tl", "4c", 0, 0.8088, 0.25], ["Br", "4c", 0, 0.2862, 0.25], ["Br", "8f", 0, 0.0525, 0.6103], ["Br", "8f", 0, 0.3266, 0.5979]], "relaxed_in": "r²SCAN+rVV10", "starting_structure": "a calculated one from the Alexandria database"}, "ground_state": {"method": "r²SCAN+rVV10", "program": "dft", "energy_above_hull_meV_per_atom": 58, "magnetic_order": "none"}, "notes_on_the_results": {"notes": ["Without the coupling, neither edge is a threefold level that lies clear of the other bands, so no split-off energy is given.", "The remaining notes are on the crystal's structure and ground state.", "At its size, the gap in r²SCAN+rVV10 is typically 20 to 40% too narrow, by our tests, and can be under half the real one."]}, "run_times": {"this_property": ["r²SCAN single point, 2 runs (16 atoms): 11 s (16 k-points) and 25 s (80 k-points) on 4 vCPUs (Intel Xeon).", "r²SCAN single point with band energies, 2 runs (16 atoms, 16 k-points): 9 s (bands at 29 k-points) and 10 s (bands at 44 k-points) on 16 vCPUs (Intel Xeon).", "r²SCAN+SOC single point with band energies (16 atoms, 16 k-points, with a search for the band edges over many further k-points): 16 s on 16 vCPUs (Intel Xeon).", "Together these used 12 vCPU-minutes."]}}